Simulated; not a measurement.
{"formula": "Mn3Pd12Cu", "space_group": "P4/mmm", "property": "electric field gradients and quadrupole couplings", "method": {"name": "r²SCAN", "program": "dft", "known_error": "In our tests on 74 crystals, none a known magnet or with a U, 83 quadrupole couplings lay typically 10% from the measured ones, but small ones can be far off, and in four salts with nearly degenerate d orbitals Fe's Mössbauer splittings were mostly 1.6 to 3 times too large."}, "notes": ["The gradients are those of the magnetic state, whose order, uneven filling of the orbitals or slight distortion can give a site a gradient or an asymmetry that the structure's symmetry forbids.", "The remaining notes are on the crystal's structure and ground state.", "r²SCAN can give a metal moments that are too large, or that the real one lacks, and can choose the wrong order."], "caution": "Some of these results are doubtful; see the notes after them.", "structure": {"cell": {"a": 3.886, "c": 15.565}, "sites": [["Mn", "1a", 0, 0, 0], ["Mn", "2g", 0, 0, 0.2522], ["Pd", "1c", 0.5, 0.5, 0], ["Pd", "1d", 0.5, 0.5, 0.5], ["Pd", "2h", 0.5, 0.5, 0.2522], ["Pd", "4i", 0, 0.5, 0.1261], ["Pd", "4i", 0, 0.5, 0.3779], ["Cu", "1b", 0, 0, 0.5]], "relaxed_in": "r²SCAN", "starting_structure": "a calculated one from the Alexandria database"}, "values": {"sites": null}, "ground_state": {"method": "r²SCAN", "program": "dft", "energy_above_hull_meV_per_atom": 9, "magnetic_order": "antiferromagnetic", "kind_of_order_is_decided_in_this_method": false}, "notes_on_the_results": {"notes": ["The gradients are for atoms at rest. Vzz is the tensor's principal value of largest size, in 10²¹ V/m², and η its asymmetry. C_Q is the size of eQVzz/h, for ⁶³Cu, which has spin 3/2 and Q = −220 mb (Stone, IAEA, INDC(NDS)-0833, 2021). A site's number counts its element's sites in the structure's order. None is given as a value, since a gradient at Cu didn't settle.", "The gradient at Cu didn't settle, since its Vzz of about −0.01 changes by 0.07 on a coarser mesh of k-points.", "Vzz at other sites: Mn1 +0.01, Mn2 −0.14, Pd1 −2.65, Pd2 +0.73, Pd3 −2.19, Pd4 −2.42, Pd5 −0.70. Vzz at Pd2 and Pd5 is unsure, since it changes much with the k-points.", "At another element's site that isn't called unsure, a coarser mesh of k-points may change the gradient by up to a quarter, or by 0.04 × 10²¹ V/m² where it is small.", "The remaining notes are on the crystal's structure and ground state.", "The magnetic order is undecided, since the lowest states are too close to rank with confidence."]}, "run_times": {"this_property": ["r²SCAN single point with electric field gradients, 2 runs (32 atoms, spin-polarised): 1.7 min (128 k-points) and 3.9 min (242 k-points) on 16 vCPUs (AMD EPYC)."]}}